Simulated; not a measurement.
{"formula": "Sr2NbN3", "space_group": "C2/c", "property": "band gap", "method": {"name": "HSE06, without phonons or spin–orbit coupling, but for the values that name the coupling", "program": "dft", "known_error": "In our tests on 150 semiconductors to which it gave 1 to 4 eV, HSE06 missed the measured gap by 0.3 eV on average, and was up to about 1 eV too narrow in ionic ones."}, "notes": ["HSE06's band edges were sought on its k-mesh, at points where the ground state's bands lie at or near their edges, and where its own levels pointed to a narrower gap. So a place that symmetry doesn't fix is usually taken from those bands, and is only rough.", "Coordinates of k are in the reciprocal axes of the conventional cell.", "The remaining notes are on the crystal's structure and ground state.", "A crystal with this formula and space group has been made, but this one began from another, predicted structure, and needn't have the same arrangement of atoms."], "values": {"band_gap_eV": 1.97, "gap_type": "indirect", "valence_top_at": "Γ", "conduction_bottom_at": "near k = (0.53, 0, −0.31)", "least_direct_gap_eV": 2.4, "least_direct_gap_at": "near k = (0.53, 0, −0.31)", "band_gap_with_spin_orbit_eV": 1.97}, "structure": {"cell": {"a": 10.952, "b": 7.151, "c": 6.055, "beta": 117.73}, "sites": [["Sr", "8f", 0.1673, 0.0908, 0.0791], ["Nb", "4e", 0, 0.4233, 0.25], ["N", "4e", 0, 0.1523, 0.25], ["N", "8f", 0.134, 0.4426, 0.0589]], "relaxed_in": "r²SCAN", "starting_structure": "a guess, made by putting other elements into another crystal's structure, and relaxing or resizing it with learned potentials"}, "ground_state": {"method": "r²SCAN", "program": "dft", "energy_above_hull_meV_per_atom": 96, "band_gap_eV": 1.4, "magnetic_order": "none"}, "notes_on_the_results": {"notes": ["Spin–orbit coupling doesn't change the gap in r²SCAN on this structure, and so is taken not to change HSE06's.", "The remaining notes are on the crystal's structure and ground state.", "The crystal lies 96 meV per atom above another structure of this formula, one from the Materials Project in space group C2/c too but with its atoms arranged differently."]}, "run_times": {"this_property": ["HSE06 single point with band energies (12 atoms, 75 k-points, bands at 3 k-points): 27 s on 16 vCPUs (Intel Xeon).", "r²SCAN+SOC single point with band energies (12 atoms, 48 k-points, with a search for the band edges over many further k-points): 12 s on 16 vCPUs (Intel Xeon).", "Together these used 10 vCPU-minutes.", "Of these, the runs added for a study of the band edges with spin–orbit coupling (methods run: r²SCAN+SOC) used 3.2 vCPU-minutes.", "A calculation may also rest on runs that weren't added for it."]}}